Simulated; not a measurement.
{"formula": "InIr4Te8", "space_group": "F-43m", "property": "orbital make-up of the electronic states", "method": {"name": "r²SCAN+rVV10, with Löwdin's projections of the states", "program": "our DFT code", "known_error": "In our tests on 61 crystals, our DFT code and VASP agreed within 0.05 eV on a centre and 1 point on a share nine times in ten, but another choice of orbitals often changes a share by 10 to 60% of itself, and typically moves a centre by 0.1 eV, or by 0.3 for an early metal's d and 0.7 for a metal's p."}, "notes": ["Our DFT code projects the states on free atoms' orbitals, made orthogonal by Löwdin's method, and our own script averages over energy, so counts and shares are approximate.", "A shell's centre is the mean energy of the middle 80% of its filled states, over all its element's atoms, and its marks are the means around their 10% and 90% points. Its count includes its share of the bonds, so a formally empty shell has one too.", "Energies are from the Fermi level, and states are counted down to −12 eV, or −17 for In 5s, In 5p, Te 5s and Te 5p. A shell may have gaps between its marks, so its centre is a mean and needn't be a level. Weight in a distant band can pull a mark far out, and the centre too.", "Densities of states are of both spins, and are converged to about 5%, except beside narrow peaks and in dips. Those at the Fermi level are averaged over about 0.1 eV, so beside a steep edge they take in its tail.", "The rest of the states lies in shells that aren't named, such as most elements' outer s, or in no orbital, as between the atoms. Most metals' empty p shells aren't projected on, so their neighbours' counts and shares take in part of that weight.", "These states are calculated without spin–orbit coupling, which would split In 5p, Ir 5d and Te 5p."], "caution": "The crystal's structure or ground state is in some doubt; see the notes after the results.", "values": {"filled_shells": {"In 5s": {"electrons_per_atom": 1.2, "centre_eV": -6.2, "lower_mark_eV": -11.5, "upper_mark_eV": -2.1}, "In 5p": {"electrons_per_atom": 1.8, "centre_eV": null, "lower_mark_eV": null, "upper_mark_eV": -1.1}, "Ir 5d": {"electrons_per_atom": 8.1, "centre_eV": -2.68, "lower_mark_eV": -5.0, "upper_mark_eV": -0.9}, "Te 5s": {"electrons_per_atom": 1.8, "centre_eV": -11.64, "lower_mark_eV": -12.9, "upper_mark_eV": -7.6}, "Te 5p": {"electrons_per_atom": 4.1, "centre_eV": -3.41, "lower_mark_eV": -5.9, "upper_mark_eV": -0.7}}, "states_at_the_fermi_level_per_eV_per_atom": 0.83, "mean_states_per_eV_per_atom_in_ranges_from_the_fermi_level": {"−1.5 to 0 eV": 0.88, "−0.3 to 0 eV": 0.8, "0 to 0.3 eV": 0.24, "0 to 1.5 eV": 0.22}, "shares_at_the_fermi_level_percent": {"Te 5p": 70, "Ir 5d": 24, "In 5p": 1, "Te 5s": 1, "the rest": 3}, "states_at_the_fermi_level_per_eV_per_atom_of_its_element": {"In 5s": 0.003, "In 5p": 0.14, "Ir 5d": 0.65, "Te 5s": 0.017, "Te 5p": 0.94}}, "structure": {"cell": {"a": 11.322}, "sites": [["In", "4a", 0, 0, 0], ["Ir", "16e", 0.3778, 0.3778, 0.3778], ["Te", "16e", 0.1426, 0.1426, 0.1426], ["Te", "16e", 0.611, 0.611, 0.611]], "relaxed_in": "r²SCAN+rVV10", "starting_structure": "a calculated one from the Alexandria database"}, "ground_state": {"method": "r²SCAN+rVV10", "program": "our DFT code", "energy_above_hull_meV_per_atom": 80, "magnetic_order": "none"}, "notes_on_the_results": {"notes": ["Part of In 5p lies far down, among the s bands, which pull its lower mark down to −12.0 eV, and can pull its centre too, which comes out at −4.89 eV, so neither is given as a value.", "Within 1.5 eV of the Fermi level the density of states, per eV and atom and averaged over about 0.1 eV, is highest (1.80) at −1.35 eV. It stays above half of that from −1.98 to −1.12 eV, which reaches beyond those 1.5 eV. Unaveraged, it is under 0.002, as in a gap or a very light band, from about +0.08 to +0.68 eV.", "The remaining notes are on the crystal's structure and ground state.", "The ground state's Fermi level lies less than 0.1 eV below a gap of about 0.6 eV, with 1 hole between them for every 13 atoms.", "Spin–orbit coupling takes the ground state's density of states at the Fermi level from 0.83 to 0.44 per eV per atom. So large a change may come from a sharp peak, and is then unreliable."]}, "run_times": {"this_property": ["Our DFT code, r²SCAN+rVV10 single point with density of states (13 atoms, 6×6×6 k-mesh, 10×10×10 k-mesh for the density of states): 32 s on 16 vCPUs (AMD EPYC)."]}}